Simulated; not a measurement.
{"series": "CH3C(O)CC(CH3)O*, on the clean faces of conductors", "what_changes": "the face", "about": "These values are gathered from the members' own records, and the series may have further members that aren't given here. A pair of members is compared in the methods that have both. The methods disagree on it if two put it in opposite orders, each by more than any stated margin, and it's otherwise too close to tell if one is within that margin. Signs are counted likewise. A percentage is null where the mean size is within the margin. Agreement between methods doesn't show that they're right.", "quantities": [{"quantity": "the energy of 5 CH4(g) + 2 H2O(g) → CH3C(O)CC(CH3)O* + 9 H2(g), in eV", "methods_and_checks": ["Plane-wave PAW DFT. rev-vdW-DF2 made the structures and vibrations, from starts that learned potentials proposed, and r²SCAN+rVV10, optB88-vdW and RPBE are single points on those structures. optB88-vdW is close kin to rev-vdW-DF2, so their agreement shows little, and RPBE has no dispersion, so it binds large fragments too weakly. A star marks what is adsorbed. Each fragment is alone in its cell on a clean face, where a film that grows is crowded and rough. Energies are electronic, with no zero-point energy unless they say so. Against 9 binding energies of H, O and small molecules on Ru, Rh and Ir, derived from measurements, the mean absolute error was 0.33 eV (29% of the mean size) in rev-vdW-DF2, 0.49 (43%) in r²SCAN+rVV10, 0.33 (29%) in optB88-vdW and 0.29 (25%) in RPBE. In rev-vdW-DF2, all of them were too strong. RPBE's error is mostly that of NH₃ and two alkanes, which it binds too weakly or not at all. In rev-vdW-DF2, 7 differences between them of over 0.2 eV (0.61 on average) were 25% off, and 100% had the right sign. So rev-vdW-DF2 missed our pass mark (0.2 eV and 25%, with differences under 50% off and 85% right in sign). Trends between faces are barely tested. No measured case had a halogen, a precursor or a large ligand, or was on Mo or a compound."], "members": [{"member": "CoSi₂(110)", "note": "It moves distant atoms of the slab by up to 0.45 Å, so its energy may include a change of the face itself.", "rev-vdW-DF2": 4.03, "r²SCAN+rVV10": 4.54, "optB88-vdW": 3.8, "RPBE": 6.24}, {"member": "CsCl-type RuSi(110)", "rev-vdW-DF2": 4.67, "r²SCAN+rVV10": 5.43, "optB88-vdW": 4.35, "RPBE": 6.58}, {"member": "Ir(111)", "rev-vdW-DF2": 4.31, "r²SCAN+rVV10": 4.67, "optB88-vdW": 4.21, "RPBE": 6.55}, {"member": "Ir(211)", "rev-vdW-DF2": 3.57, "r²SCAN+rVV10": 3.98, "optB88-vdW": 3.44, "RPBE": 5.46}, {"member": "Mo(110)", "rev-vdW-DF2": 2.39, "r²SCAN+rVV10": 2.89, "optB88-vdW": 2.29, "RPBE": 4.81}, {"member": "NiAl(110)", "rev-vdW-DF2": 4.27, "r²SCAN+rVV10": 4.87, "optB88-vdW": 4.02, "RPBE": 6.21}, {"member": "RhAl(110)", "rev-vdW-DF2": 4.33, "r²SCAN+rVV10": 4.92, "optB88-vdW": 4.14, "RPBE": 6.39}, {"member": "RuAl(100)", "rev-vdW-DF2": 3.02, "r²SCAN+rVV10": 3.8, "optB88-vdW": 2.69, "RPBE": 4.67}], "agreement": {"margin": 0.05, "all methods but RPBE": {"on_each_member's_sign": {"agree": 8, "disagree": 0}, "on_each_pair's_order": {"agree": 25, "disagree": 2, "too_close_to_tell": 1}}, "all methods": {"on_each_member's_sign": {"agree": 8, "disagree": 0}, "on_each_pair's_order": {"agree": 22, "disagree": 3, "too_close_to_tell": 3}}, "r²SCAN+rVV10 against rev-vdW-DF2": {"on_each_member's_sign": {"agree": 8, "disagree": 0}, "on_each_pair's_order": {"agree": 25, "disagree": 0, "too_close_to_tell": 3}, "mean_difference": 0.564, "mean_absolute_difference_as_percent_of_the_mean_size": 14.7, "mean_absolute_difference_in_changes_between_members_as_percent_of_their_mean_size": 20.3}, "optB88-vdW against rev-vdW-DF2": {"on_each_member's_sign": {"agree": 8, "disagree": 0}, "on_each_pair's_order": {"agree": 26, "disagree": 0, "too_close_to_tell": 2}, "mean_difference": -0.206, "mean_absolute_difference_as_percent_of_the_mean_size": 5.4, "mean_absolute_difference_in_changes_between_members_as_percent_of_their_mean_size": 12.5}, "RPBE against rev-vdW-DF2": {"on_each_member's_sign": {"agree": 8, "disagree": 0}, "on_each_pair's_order": {"agree": 23, "disagree": 1, "too_close_to_tell": 4}, "mean_difference": 2.04, "mean_absolute_difference_as_percent_of_the_mean_size": 53.4, "mean_absolute_difference_in_changes_between_members_as_percent_of_their_mean_size": 32.7}}}]}